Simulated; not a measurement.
{"formula": "Bi2MnTe4", "space_group": "R-3m", "property": "the optical frequencies, with the atoms that move in each", "method": {"name": "lattice dynamics at Γ, starting from the crystal as relaxed in revTPSS", "program": "VASP 6.6.1", "run_in": "revTPSS", "as_run": ["VASP calculated the vibrations at Γ from displacements in revTPSS, for the relaxed crystal, in its magnetic order and averaged over that order's domains."], "in_general": "The harmonic frequencies at the zone centre of the primitive cell are calculated in the ground state's own method and magnetic order, for a metal or an insulator. They leave out the longitudinal shift, anharmonicity and the rest of the zone, so they can't show that a crystal is stable. Against 15 or more crystals' measurements, r²SCAN's and HSE06's highest frequency was typically 2 or 3% off, more if soft. Our DFT code gives the force constants, or VASP the forces on displaced atoms, from which our own scripts take them. The scripts impose the crystal's symmetry and the acoustic sum rule, and find the modes."}, "structure": {"cell": {"a": 4.29, "c": 41.748}, "sites": [["Bi", "6c", 0, 0, 0.421], ["Mn", "3a", 0, 0, 0], ["Te", "6c", 0, 0, 0.1297], ["Te", "6c", 0, 0, 0.2972]], "relaxed_in": "revTPSS", "starting_structure": "a measured one from the Crystallography Open Database"}, "values": {"lowest_optical_vibration_at_Γ_in_cm⁻¹": 28, "highest_vibration_at_Γ_without_the_longitudinal_shift_in_cm⁻¹": 151}, "notes_on_the_results": {"notes": ["VASP calculated the vibrations at Γ from displacements in revTPSS, for the relaxed crystal, in its magnetic order and averaged over that order's domains.", "Optical vibrations at Γ in cm⁻¹, each with the element that has the largest share of its kinetic energy: 28 (×2, 65% Bi), 43 (52% Bi), 55 (×2, 55% Te), 74 (×2, 83% Te), 82 (79% Te), 93 (×2, 64% Te), 105 (×2, 82% Te), 114 (100% Te), 130 (×2, 68% Mn), 133 (50% Mn), 148 (52% Te), 151 (37% Mn). In a polar crystal these are the transverse frequencies.", "Each element's frequency in cm⁻¹, if one of its atoms moved in every primitive cell, all in step, with the other atoms held, as a root mean square over sites and directions: Bi 76, Mn 121 and Te 90. The root mean square of all the frequencies at Γ, with the three acoustic ones as zero, is 91 cm⁻¹."]}, "run_times": {"this_calculation": ["VASP, revTPSS forces in one displaced cell for Γ phonons, 28 runs (14 atoms, spin-polarised): from 7.9 min (60 k-points) to 1.9 h (225 k-points) on 16 vCPUs, summing to 14 h."]}}